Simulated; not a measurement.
{"formula": "CaTi5O11", "space_group": "Pnma", "property": "Seebeck coefficient against doping and temperature", "of": {"carriers": "holes"}, "method": {"name": "Boltzmann equation at a constant relaxation time, on HSE06's bands without spin–orbit coupling, as our own script fitted them to its levels and r²SCAN's", "program": "The DFT code and BoltzTraP2 26.3.1", "known_error": "In our only tests with gaps over 1 eV in r²SCAN, on three oxides and TiCoSb, whose gaps reach 2.2 eV, it fell short of all 14 measured coefficients, typically by a third. Those tests were with spin–orbit coupling. Our checks add no k-points between the lines that a note describes, so a value can occasionally be off by several times what they show, above all where many bands cross near an edge, as in a supercell."}, "notes": ["Each mass is that of one parabolic band with as many holes and the same conductivity or Seebeck coefficient.", "While one sign of carrier conducts, the coefficient depends on how the relaxation time changes with energy, and not on its length. The second set of values has scattering in proportion to the density of states, which in doped crystals missed measurements by more, nearly always falling short, and sometimes had the wrong sign.", "Doping only moves the Fermi level in the static crystal's bands, which is crude at 10²¹ per cm³. Phonon drag and polarons are left out, and whether the crystal can be so doped or so heated isn't calculated.", "The remaining notes are on the crystal's structure and ground state.", "In a wide-gap oxide of Ti, V, Nb, Ta, Mo or W, the gap in r²SCAN is typically 0 to 15% below the measured edge of absorption, by our tests."], "caution": "Some of these results are doubtful; see the notes after them.", "values": {"net_doping_per_cm3": [1e+18, 1e+19, 1e+20, 1e+21], "seebeck_coefficient_microvolt_per_K": {"300 K": [744, 546, 346, 140], "600 K": [787, 589, 390, 189], "900 K": [816, 618, 419, 219]}, "seebeck_coefficient_with_scattering_by_density_of_states_microvolt_per_K": {"300 K": [778, 579, 380, 168], "600 K": [791, 593, 393, 183], "900 K": [804, 606, 407, 202]}, "seebeck_coefficient_by_axis_microvolt_per_K": {"a": {"300 K": [null, null, null, null], "600 K": [null, null, null, null], "900 K": [null, null, null, null]}, "b": {"300 K": [null, null, null, null], "600 K": [null, null, null, null], "900 K": [null, null, null, null]}, "c": {"300 K": [746, 548, 348, 141], "600 K": [786, 588, 389, 187], "900 K": [814, 616, 417, 217]}}, "conductivity_over_relaxation_time_1e18_per_ohm_m_s": {"300 K": [0.0045, 0.045, 0.45, 4.5], "600 K": [0.0045, 0.045, 0.45, 4.4], "900 K": [0.0043, 0.043, 0.43, 4.3]}, "conductivity_over_relaxation_time_by_axis_1e18_per_ohm_m_s": {"a": {"300 K": [null, null, null, null], "600 K": [null, null, null, null], "900 K": [null, null, null, null]}, "b": {"300 K": [null, null, null, null], "600 K": [null, null, null, null], "900 K": [null, null, null, null]}, "c": {"300 K": [0.013, 0.13, 1.3, 13], "600 K": [0.013, 0.13, 1.3, 13], "900 K": [0.013, 0.13, 1.3, 12]}}, "fermi_level_below_the_valence_band_top_eV": {"300 K": [-0.17, -0.11, -0.05, 0.02], "600 K": [-0.38, -0.26, -0.14, 0.0], "900 K": [-0.6, -0.42, -0.24, -0.04]}, "conductivity_mass_in_electron_masses": {"300 K": [6.3, 6.3, 6.3, 6.3], "600 K": [6.3, 6.3, 6.3, 6.3], "900 K": [6.5, 6.5, 6.5, 6.5]}, "seebeck_mass_in_electron_masses": {"300 K": [7.0, 7.0, 6.8, 5.5], "600 K": [4.9, 4.9, 4.8, 4.4], "900 K": [4.1, 4.1, 4.0, 3.8]}, "highest_power_factor_over_relaxation_time_1e10_W_per_m_K2_s": {"300 K": 9.4, "600 K": 16, "900 K": 21}, "doping_at_that_power_factor_per_cm3": {"300 K": 6e+20, "600 K": 1e+21, "900 K": 1e+21}, "seebeck_coefficient_at_that_power_factor_microvolt_per_K": {"300 K": 183, "600 K": 189, "900 K": 219}, "gap_of_these_bands_eV": 4.16}, "structure": {"cell": {"a": 12.047, "b": 17.791, "c": 3.767}, "sites": [["Ca", "4c", 0.1191, 0.25, 0.0066], ["Ti", "4c", 0.4067, 0.25, 0.9729], ["Ti", "8d", 0.0668, 0.0775, 0.5004], ["Ti", "8d", 0.2283, 0.5752, 0.5007], ["O", "4c", 0.4235, 0.25, 0.5015], ["O", "8d", 0.0456, 0.1779, 0.5013], ["O", "8d", 0.0793, 0.5452, 0.5003], ["O", "8d", 0.1063, 0.0765, 0.0007], ["O", "8d", 0.2097, 0.675, 0.4993], ["O", "8d", 0.2403, 0.0544, 0.5006]], "relaxed_in": "r²SCAN", "starting_structure": "a calculated one from the Materials Cloud three-dimensional crystals database, as copied in the data set Massive Atomic Diversity"}, "ground_state": {"method": "r²SCAN", "program": "dft", "energy_above_hull_meV_per_atom": 1, "magnetic_order": "none"}, "notes_on_the_results": {"notes": ["The holes are so heavy that they may hop rather than move in bands, which the calculation assumes.", "The bands are r²SCAN's, corrected by a fit to HSE06's own levels at 34 k-points. Near the edges the fit misses a point that is left out of it by about 7 meV, on average.", "The bands have a gap of 4.16 eV, against a gap of 3.02 eV in r²SCAN.", "These bands leave out spin–orbit coupling, which in so large a cell could need more than the 108 GiB of memory that we gave a run. It would change the coefficient wherever it splits or moves a band's edge. In the DFT code's r²SCAN, the bands have a gap of 3.02 eV with it, and a gap of 3.02 eV without.", "The sums count the calculated bands' states within 1.2 eV of the band edges, with BoltzTraP2's limit on the Fermi function's argument (fd._FD_XMAX) set to 60. For the second set, our script finds the mean squared velocity at each energy in bins of 0.005 meV, on up to eight randomly shifted k-meshes.", "BoltzTraP2 interpolated the bands from 216 k-points that symmetry leaves distinct, and misses further points near the edges by about 2 meV. The crystal's lattice planes lie up to 17.8 Å apart, so each k-point near a band edge was put on a line of 16 across the zone, at right angles to those planes. As a check, the sums were repeated with lines of half as many, and with a Fourier series that is smoother from one line to the next, each time with other random shifts. That changes the given tables of Seebeck coefficients and conductivities by 5% or less, with a coefficient's size taken as at least 86 μV/K and at most 500. Any that it changes by over 5%, or doesn't give, is null, as is an axis's coefficient wherever its conductivity is. So is any mass or power factor that rests on one, or itself changes by over 10%, or whose best doping isn't settled. The values along an axis are null wherever it conducts under 2% as well as the best, since the fit's errors of a few meV can exceed the bands' own dispersion along it.", "The values without an axis are for grains of all orientations side by side. It can conduct under 5% as well along a and along b as it does at best, so the coefficient there is of little use.", "The highest power factor is sought among the dopings of 10¹⁷ to 10²¹ per cm³ that give the coefficient the carriers' own sign, and leave the Fermi level within 0.5 eV of the gap. At 600 and 900 K it is still rising at one of those limits."]}, "run_times": {"this_property": ["r²SCAN single point with band energies, 5 runs (68 atoms, 12 k-points): from 15 s (bands at 4 k-points) to 43 s (bands at 28 k-points) on 16 vCPUs (AMD EPYC), summing to 2.5 min.", "Gaussian-process model of a hybrid's correction to the bands, 3 runs: 1 to 2 s each on 4 vCPUs (Intel Xeon), summing to 4 s.", "HSE06 single point with band energies, 5 runs (68 atoms, 6 k-points, bands at 6 k-points, light settings): 34 to 56 s each on 32 vCPUs, summing to 3.7 min.", "r²SCAN single point with band energies, 4 runs (68 atoms, 12 k-points): from 1.7 min to 3.6 min (both of those: bands at 42 k-points) on 16 vCPUs (Intel Xeon), summing to 9.0 min.", "BoltzTraP2, band interpolation and Boltzmann transport, 3 runs (68 atoms, 64 bands): from 29 s (120 irreducible k-points) to 59 s (216 irreducible k-points) on 4 vCPUs (AMD EPYC), summing to 2.3 min.", "Together these used 5.2 vCPU-hours."]}}